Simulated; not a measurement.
{"formula": "NaAlGe", "space_group": "P4/nmm", "property": "relaxed structure and ground state", "method": {"name": "PBEsol", "program": "dft", "in_general": "The crystal is relaxed with density functional theory in a plane-wave PAW code, using PBEsol, a GGA functional, with spin. DFT starts from a learned potential's guess (PET-MAD or PET-OMat) where that lies near the starting structure, and from the starting structure too where the guess goes far. A few collinear magnetic orders are tried wherever a moment survives, and the relaxation keeps the starting symmetry unless such an order lowers it. All this is at 0 K, for perfectly ordered crystals, without zero-point energy, spin–orbit coupling, a Hubbard U or long-range dispersion forces."}, "structure": {"origin_choice": 2, "cell": {"a": 4.141, "c": 7.359}, "sites": [["Na", "2c", 0.25, 0.25, 0.3614], ["Al", "2a", 0.75, 0.25, 0], ["Ge", "2c", 0.25, 0.25, 0.7849]], "relaxed_in": "PBEsol", "starting_structure": "a measured one from the Crystallography Open Database", "before_relaxation": {"space_group": "P4/nmm", "origin_choice": 2, "cell": {"a": 4.164, "c": 7.427}, "sites": [["Na", "2c", 0.25, 0.25, 0.382], ["Al", "2a", 0.75, 0.25, 0], ["Ge", "2c", 0.25, 0.25, 0.783]]}}, "values": {"volume_Å3_per_atom": 21.03, "density_g_per_cm3": 3.23, "formation_energy_eV_per_atom": -0.195, "band_gap_eV": 0.0, "magnetic_order": "none"}, "measured": ["Measured at an unlisted temperature: a = 4.164 Å and c = 7.427 Å (Zeitschrift für Naturforschung B 34, 352, 1979; COD 7221266). The relaxed volume is 2.0% smaller. In the measured cell, the relaxed fractional coordinates put every atom within 0.16 Å of its measured place. One Na atom's 4 nearest Al in the measured crystal lie at a mean of 3.52 Å, and in the relaxed one the same atoms lie at a mean of 3.37 Å. One Na atom's 4 nearest Na in the measured crystal lie at a mean of 3.43 Å, and in the relaxed one the same atoms lie at a mean of 3.57 Å. Either the calculation or the measurement may be at fault, since published coordinates are often much less sure than the cell."], "notes_on_the_results": {"notes": ["Relaxed NaAlGe: space group P4/nmm, 6 atoms in the primitive cell, 21.03 Å³ per atom, 3.23 g/cm³", "Neighbours: Na has 5 Ge at 3.12 Å, 4 Al at 3.37 Å and 4 Na at 3.57 Å. Al has 4 Ge at 2.61 Å, 4 Al at 2.93 Å and 4 Na at 3.37 Å. Ge has 4 Al at 2.61 Å and 5 Na at 3.12 Å.", "DFT ends in this structure both from the starting structure and from a learned potential's guess.", "Formation energy: −0.195 eV per atom, from bcc Na (space group Im-3m), fcc Al (space group Fm-3m) and Ge (space group Fd-3m).", "Magnetism: no moments survive from a start with parallel spins.", "Band gap (PBEsol): none, as the valence and conduction bands overlap, by at least 0.27 eV. The density of states at the Fermi level, averaged over about 0.1 eV, is 0.17 per eV per atom."]}, "run_times": {"this_calculation": ["PBEsol single point, 5 runs (6 atoms): from 4 s (294 k-points, light settings) to 12 s (720 k-points) on 4 vCPUs (AMD EPYC), summing to 39 s.", "PBEsol relaxation, 2 runs (6 atoms): 7 s (128 k-points, 5 steps) and 13 s (294 k-points, 6 steps) on 4 vCPUs (AMD EPYC).", "PBEsol single point with band energies, 3 runs (6 atoms, 384 k-points): from 6 s (bands at 20 k-points) to 12 s (bands at 160 k-points) on 4 vCPUs (AMD EPYC), summing to 26 s.", "PBEsol single point with band energies (6 atoms, 384 k-points, bands at 539 k-points): 5 s on 16 vCPUs (AMD EPYC).", "Together these used 7.0 vCPU-minutes."]}}